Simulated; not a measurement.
{"formula": "Y6AsS5", "space_group": "C2/m", "property": "relaxed structure and formation energy", "method": {"name": "r²SCAN", "program": "dft", "known_error": "On compounds other than oxides and halides in our tests, it missed measured formation enthalpies by 0.06 eV per atom and volumes by 1.6% on average. Its competing phases and elements may have used one too. Put on one zero, their energies agreed within 0.13 meV per atom in nine of ten, but about one magnetic run in fifty ended in another state."}, "notes": ["A learned potential took the relaxation's first steps, and DFT finished it. No distortion of lower symmetry was looked for, except any that an order of spins or orbitals brings, so the crystal may be unstable against one.", "The hull is built from a list of measured and predicted phases of these elements, in the same method. Most of those were relaxed by a learned potential and then loosely by DFT, which in a few left the potential's cell as it was.", "In our tests the cohesive energies of 22 transition metals missed by 0.4 eV per atom on average, and a compound carries its elements' errors in proportion.", "The states at the Fermi level are averaged over about 0.1 eV.", "A label such as Y1 counts that element's sites, in the structure's order.", "The formation energy is relative to hcp Y (ferromagnetic in r²SCAN, unlike the real metal; the moments lower that metal by about 40 meV per Y atom), black As (not its usual form) and orthorhombic S₈.", "Our list of phases has no other structure of this formula, so none was compared."], "values": {"formation_energy_eV_per_atom": -2.202, "energy_above_hull_meV_per_atom": 1, "cohesive_energy_eV_per_atom": 5.73, "band_gap_eV": 0.0, "states_at_fermi_level_per_eV_per_atom": 0.42, "unenhanced_sommerfeld_coefficient_mJ_per_K2_per_mol_of_atoms": 1.0, "density_g_per_cm3": 4.9, "volume_Å3_per_atom": 21.7, "magnetic_order": "none", "dimensions_of_bonding": 3, "is_polar": false, "nearest_neighbours_Å": {"Y–S": 2.77, "Y–As": 2.81}, "neighbours": {"Y1": "5 S (1 at 2.77, 2 at 2.78 and 2 at 2.80 Å) and 1 As at 2.81 Å [YS₅As octahedron]", "Y2": "5 S (1 at 2.77, 1 at 2.78 and 3 at 2.79 Å) and 1 As at 2.81 Å [YS₅As octahedron]", "As": "6 Y at 2.81 Å", "S1": "6 Y (2 at 2.77 and 4 at 2.78 Å)", "S2": "6 Y (4 at 2.79 and 2 at 2.80 Å)", "S3": "6 Y (2 at 2.77, 2 at 2.78 and 2 at 2.79 Å)"}, "shortest_distances_of_other_pairs_Å": {"Y–Y": 3.9}, "lowest_mixture_of_other_formulas": [{"formula": "Y4AsS3", "space_group": "I4/mmm", "share_of_atoms": 0.667, "formation_energy_eV_per_atom": -2.172, "structure_is_by_analogy": true}, {"formula": "YS", "space_group": "Fm-3m", "share_of_atoms": 0.333, "formation_energy_eV_per_atom": -2.264, "structure_is_from": "the Materials Project"}], "energy_above_that_mixture_meV_per_atom": 1}, "structure": {"cell": {"a": 6.833, "b": 11.848, "c": 6.827, "beta": 109.55}, "sites": [["Y", "4i", 0.2516, 0, 0.7472], ["Y", "8j", 0.2479, 0.3324, 0.7471], ["As", "2a", 0, 0, 0], ["S", "2d", 0, 0.5, 0.5], ["S", "4g", 0, 0.333, 0], ["S", "4h", 0, 0.166, 0.5]], "relaxed_in": "r²SCAN", "before_relaxation": {"source": "a calculated one from the Alexandria database", "space_group": "C2/m", "cell": {"a": 6.839, "b": 11.863, "c": 6.86, "beta": 109.33}, "sites": [["Y", "4i", 0.2517, 0, 0.7467], ["Y", "8j", 0.2469, 0.3327, 0.746], ["As", "2a", 0, 0, 0], ["S", "2d", 0, 0.5, 0.5], ["S", "4g", 0, 0.3328, 0], ["S", "4h", 0, 0.1655, 0.5]]}}, "notes_on_the_results": {"notes": ["Through its 1 As and 5 S, each Y shares edges with 12 Y, and corners with 6 Y (Y–S/As–Y 179 to 180°).", "The relaxed crystal is itself among the listed phases, one from Alexandria.", "No lower state came from starting with parallel spins."]}, "run_times": {"relaxation_and_ground_state": ["The learned potential PET-MAD, first guess at the structure, which DFT may not use (12 atoms): 11 s on 4 vCPUs (Intel Xeon).", "r²SCAN single point, 2 runs (12 atoms): 15 s (5×5×5 k-mesh, light settings) and 20 s (32 k-points, spin-polarised) on 4 vCPUs (AMD EPYC).", "r²SCAN single point, 3 runs (12 atoms): from 8 s (5×5×5 k-mesh, spin-polarised, light settings) to 11 s (360 k-points) on 16 vCPUs (AMD EPYC), summing to 30 s.", "r²SCAN relaxation (12 atoms, 160 k-points, 4 steps): 11 s on 16 vCPUs (AMD EPYC).", "r²SCAN single point with band energies (12 atoms, 192 k-points, bands at 272 k-points): 12 s on 16 vCPUs (AMD EPYC).", "Together these used 17 vCPU-minutes."]}}